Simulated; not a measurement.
{"formula": "Rb2Pb(CO3)2", "space_group": "R-3m", "property": "orbital make-up of the electronic states", "method": {"name": "r²SCAN, with Löwdin's projections of the states", "program": "our DFT code", "known_error": "In our tests on 61 crystals, our DFT code and VASP agreed within 0.05 eV on a centre and 1 point on a share nine times in ten, but another choice of orbitals often changes a share by 10 to 60% of itself, and typically moves a centre by 0.1 eV, or by 0.3 for an early metal's d and 0.7 for a metal's p."}, "notes": ["Our DFT code projects the states on free atoms' orbitals, made orthogonal by Löwdin's method, and our own script averages over energy, so counts and shares are approximate.", "A shell's centre is the mean energy of the middle 80% of its filled states, over all its element's atoms, and its marks are the means around their 10% and 90% points. Its count includes its share of the bonds, so a formally empty shell has one too.", "What a shell has below the lowest energy that is counted, as in the 2s bands of N, O and F, is left out, so its count can be short.", "Energies are from the valence-band top, and states are counted down to −12 eV, or −17 for Rb 4p and Pb 6s. A shell may have gaps between its marks, so its centre is a mean and needn't be a level. Weight in a distant band can pull a mark far out, and the centre too.", "The shares of the highest filled and the lowest empty state are means over any states that are degenerate with them. Those within 0.3 eV can differ, since a flatter band nearby can outweigh that state.", "The rest of the states lies in shells that aren't named, such as most elements' outer s, or in no orbital, as between the atoms. Most metals' empty p shells aren't projected on, so their neighbours' counts and shares take in part of that weight.", "These states are calculated without spin–orbit coupling, which would split Pb 6p and Rb 4p.", "The remaining notes are on the crystal's structure and ground state.", "The gap in r²SCAN is typically 20 to 30% too narrow, by our tests.", "With spin–orbit coupling a gap in r²SCAN is usually too narrow, so it needn't be nearer the real one than the gap without."], "values": {"filled_shells": {"Rb 4p": {"electrons_per_atom": 6.0, "centre_eV": -9.36, "lower_mark_eV": -9.7, "upper_mark_eV": -8.7}, "Pb 6s": {"electrons_per_atom": 1.9, "centre_eV": -5.42, "lower_mark_eV": -9.0, "upper_mark_eV": -0.7}, "Pb 6p": {"electrons_per_atom": 0.9, "centre_eV": -4.77, "lower_mark_eV": -8.5, "upper_mark_eV": -1.8}, "C 2p": {"electrons_per_atom": 1.4, "centre_eV": -5.85, "lower_mark_eV": -6.6, "upper_mark_eV": -4.8}, "O 2p": {"electrons_per_atom": 4.8, "centre_eV": -2.99, "lower_mark_eV": -7.2, "upper_mark_eV": -0.4}}, "shares_within_0.3_eV_of_the_valence_band_top_percent": {"O 2p": 98, "the rest": 1}, "shares_within_0.3_eV_of_the_conduction_band_bottom_percent": {"Pb 6p": 68, "C 2p": 10, "O 2p": 6, "the rest": 16}, "shares_of_the_highest_filled_state_percent": {"O 2p": 100}, "shares_of_the_lowest_empty_state_percent": {"Pb 6p": 69, "C 2p": 10, "O 2p": 5, "the rest": 16}}, "structure": {"cell": {"a": 5.59, "c": 19.659}, "sites": [["Rb", "6c", 0, 0, 0.2055], ["Pb", "3a", 0, 0, 0], ["C", "6c", 0, 0, 0.4153], ["O", "18h", 0.1334, 0.8666, 0.5839]], "relaxed_in": "r²SCAN", "starting_structure": "a calculated one, made by putting other elements into a structure from the Materials Project or the Crystallography Open Database and relaxing it with the learned potential PET-OMat"}, "ground_state": {"method": "r²SCAN", "program": "our DFT code", "energy_above_hull_meV_per_atom": 16, "magnetic_order": "none"}, "notes_on_the_results": {"notes": ["The highest energy at which Rb 4p holds most of the states is −8.83 eV, with no empty range between that and the next filled states."]}, "run_times": {"this_property": ["Our DFT code, r²SCAN single point with density of states (11 atoms, 6×6×6 k-mesh, 12×12×12 k-mesh for the density of states): 8 s on 16 vCPUs (AMD EPYC)."]}}